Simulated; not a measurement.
{"formula": "C13H14Cl2F6N3P", "space_group": "P-1", "property": "relaxed structure and formation energy", "method": {"name": "r²SCAN+rVV10", "program": "dft", "known_error": "On molecular and organic crystals with hydrogen in our tests, none with a Hubbard U, it put 14 formation energies 0.1 eV per atom below their measured enthalpies, and made volumes 5% too small, on average. Its competing phases and elements may have used any of our builds. Put on one zero, their energies agreed within 0.13 meV per atom in nine of ten, but about one magnetic run in fifty ended in another state."}, "notes": ["The hull is built from a list of measured and predicted phases of these elements, in the same method. Most of those were relaxed by a learned potential and then loosely by DFT, which in a few left the potential's cell as it was.", "The formation energy leaves out zero-point energy, which matters with so much hydrogen.", "The cohesive energy is relative to free atoms, and not to free molecules.", "An organic compound can lie far above the hull and still keep, since its bonds change only over high barriers.", "The groups are judged by their atoms' distances, and leave out bonds to metals.", "A label such as C1 counts that element's sites, in the structure's order.", "The formation energy is relative to graphite, H₂ molecules, black P (measured enthalpies usually start from red P or else from white P, which lies higher), N₂ molecules, Cl₂ molecules and F₂ molecules.", "Our list of phases has no other structure of this formula, so none was compared.", "In a crystal of molecules, the gap in r²SCAN+rVV10 was typically 35 to 45% narrower than by G₀W₀ in our tests."], "values": {"formation_energy_eV_per_atom": -0.599, "energy_above_hull_meV_per_atom": 230, "cohesive_energy_eV_per_atom": 4.67, "band_gap_eV": 3.41, "gap_is_direct": false, "least_direct_gap_eV": 3.43, "density_g_per_cm3": 1.81, "volume_Å3_per_atom": 10.08, "magnetic_order": "none", "covalent_groups_of_non_metals_per_formula_unit": {"C13H14Cl2N3": 1, "PF6": 1}, "dimensions_of_bonding": 0, "is_polar": false, "nearest_neighbours_Å": {"C–H": 1.07, "C–N": 1.27, "C–C": 1.36, "P–F": 1.61, "C–Cl": 1.73}, "neighbours": {"C1, C2 and C3": "1 H at 1.08 Å and 2 C at 1.38 to 1.40 Å (C–C–C 118 to 122°)", "C4 and C5": "2 C at 1.39 to 1.40 Å (122° apart) and 1 Cl at 1.73 to 1.74 Å", "C6": "3 C (2 at 1.40 and 1 at 1.46 Å)", "C7, C8 and C9": "1 H at 1.07 to 1.10 Å, 1 C at 1.36 to 1.46 Å and 1 N at 1.27 to 1.38 Å (C–C–N 107 to 122°)", "C10": "3 H at 1.09 Å and 1 N at 1.46 Å", "C11 and C12": "2 H at 1.09 to 1.10 Å (108 to 109° apart), 1 N at 1.45 to 1.46 Å and 1 C at 1.52 Å (N–C–C 111 to 112°)", "C13": "1 H at 1.08 Å and 2 N at 1.33 Å (N–C–N 108°)", "H1, H2, H3, H4, H5, H6, H7, H8, H9, H10, H11, H12, H13 and H14": "1 C at 1.07 to 1.10 Å", "P": "6 F (2 at 1.61, 2 at 1.62 and 2 at 1.63 Å)", "N1": "2 C at 1.27 and 1.45 Å (116° apart)", "N2 and N3": "3 C at 1.33 to 1.46 Å", "Cl1 and Cl2": "1 C at 1.73 to 1.74 Å", "F1, F2, F3, F4, F5 and F6": "1 P at 1.61 to 1.63 Å"}, "lowest_mixture_of_other_formulas": [{"formula": "C", "share_of_atoms": 0.321}, {"formula": "NH4Cl", "space_group": "P-43m", "share_of_atoms": 0.308, "formation_energy_eV_per_atom": -0.706, "structure_is_from": "the Materials Project"}, {"formula": "PNH3F5", "space_group": "P2_1/c", "share_of_atoms": 0.192, "formation_energy_eV_per_atom": -1.989, "structure_is_from": "the Materials Project"}, {"formula": "NH4(HF)3F", "space_group": "R3c", "share_of_atoms": 0.077, "formation_energy_eV_per_atom": -1.365, "structure_is_from": "the Materials Project"}, {"formula": "CH4", "space_group": "I-43m", "share_of_atoms": 0.064, "formation_energy_eV_per_atom": -0.258, "structure_is_from": "the Materials Project"}, {"formula": "PF5", "space_group": "P6_3/mmc", "share_of_atoms": 0.038, "formation_energy_eV_per_atom": -2.827, "structure_is_from": "the Materials Project"}], "energy_above_that_mixture_meV_per_atom": 230}, "structure": {"cell": {"a": 8.161, "b": 9.78, "c": 10.844, "alpha": 79.88, "beta": 76.77, "gamma": 69.75}, "sites": [["C", "2i", 0.0021, 0.3248, 0.0976], ["C", "2i", 0.0512, 0.6294, 0.6815], ["C", "2i", 0.0917, 0.2481, 0.3392], ["C", "2i", 0.0957, 0.5937, 0.8021], ["C", "2i", 0.1456, 0.2027, 0.1213], ["C", "2i", 0.1933, 0.1601, 0.2419], ["C", "2i", 0.2578, 0.8743, 0.7815], ["C", "2i", 0.2615, 0.8808, 0.6546], ["C", "2i", 0.3416, 0.0291, 0.2668], ["C", "2i", 0.4495, 0.7065, 0.9358], ["C", "2i", 0.4684, 0.1445, 0.6116], ["C", "2i", 0.4705, 0.7358, 0.4764], ["C", "2i", 0.4946, 0.6985, 0.704], ["H", "2i", 0.0333, 0.6467, 0.9961], ["H", "2i", 0.1269, 0.5627, 0.6053], ["H", "2i", 0.1267, 0.2169, 0.4331], ["H", "2i", 0.1638, 0.9399, 0.8527], ["H", "2i", 0.1735, 0.9539, 0.594], ["H", "2i", 0.3573, 0.6513, 0.992], ["H", "2i", 0.3714, 0.1216, 0.5705], ["H", "2i", 0.362, 0.7185, 0.4453], ["H", "2i", 0.3856, 0.3944, 0.303], ["H", "2i", 0.402, 0.1878, 0.7032], ["H", "2i", 0.4144, 0.966, 0.186], ["H", "2i", 0.4187, 0.3664, 0.5238], ["H", "2i", 0.4157, 0.3695, 0.0754], ["H", "2i", 0.4402, 0.7983, 0.9839], ["P", "2i", 0.1306, 0.7114, 0.2663], ["N", "2i", 0.3839, 0.9887, 0.3765], ["N", "2i", 0.4043, 0.7598, 0.81], ["N", "2i", 0.4103, 0.7704, 0.6084], ["Cl", "2i", 0.2642, 0.1023, 0.9939], ["Cl", "2i", 0.2824, 0.4471, 0.8268], ["F", "2i", 0.0682, 0.2963, 0.693], ["F", "2i", 0.0758, 0.8324, 0.1484], ["F", "2i", 0.0813, 0.8385, 0.3585], ["F", "2i", 0.1835, 0.5811, 0.1751], ["F", "2i", 0.1901, 0.5871, 0.3837], ["F", "2i", 0.3322, 0.717, 0.2267]], "relaxed_in": "r²SCAN+rVV10", "before_relaxation": {"source": "a measured one from the Crystallography Open Database", "space_group": "P-1", "cell": {"a": 8.347, "b": 10.142, "c": 11.031, "alpha": 78.9, "beta": 76.52, "gamma": 67.83}, "sites": [["C", "2i", 0.0014, 0.321, 0.0994], ["C", "2i", 0.0499, 0.6368, 0.6837], ["C", "2i", 0.0929, 0.2419, 0.3371], ["C", "2i", 0.0944, 0.5998, 0.802], ["C", "2i", 0.1445, 0.1996, 0.1233], ["C", "2i", 0.1934, 0.1562, 0.2415], ["C", "2i", 0.2567, 0.8774, 0.7753], ["C", "2i", 0.2631, 0.8842, 0.6513], ["C", "2i", 0.3438, 0.0249, 0.267], ["C", "2i", 0.4463, 0.712, 0.9317], ["C", "2i", 0.4649, 0.1463, 0.6108], ["C", "2i", 0.4749, 0.7394, 0.4768], ["C", "2i", 0.4939, 0.7038, 0.7028], ["H", "2i", 0.0296, 0.6513, 0.9817], ["H", "2i", 0.1167, 0.5796, 0.618], ["H", "2i", 0.1239, 0.2159, 0.4182], ["H", "2i", 0.1687, 0.9391, 0.8312], ["H", "2i", 0.1803, 0.9517, 0.6032], ["H", "2i", 0.359, 0.6724, 0.9839], ["H", "2i", 0.3765, 0.1282, 0.5765], ["H", "2i", 0.3789, 0.7281, 0.4461], ["H", "2i", 0.3997, 0.3765, 0.302], ["H", "2i", 0.4089, 0.1807, 0.6939], ["H", "2i", 0.4099, 0.9677, 0.2011], ["H", "2i", 0.4261, 0.3533, 0.5247], ["H", "2i", 0.4369, 0.3627, 0.0741], ["H", "2i", 0.4461, 0.7919, 0.9696], ["P", "2i", 0.1328, 0.7064, 0.2721], ["N", "2i", 0.3864, 0.9869, 0.3746], ["N", "2i", 0.4025, 0.7634, 0.8058], ["N", "2i", 0.4124, 0.7747, 0.6071], ["Cl", "2i", 0.2633, 0.1016, 0.9979], ["Cl", "2i", 0.2806, 0.4517, 0.8269], ["F", "2i", 0.0553, 0.3065, 0.6819], ["F", "2i", 0.0655, 0.8237, 0.1594], ["F", "2i", 0.0808, 0.828, 0.3619], ["F", "2i", 0.1884, 0.5823, 0.1831], ["F", "2i", 0.2064, 0.5868, 0.3837], ["F", "2i", 0.3232, 0.7184, 0.2268]]}}, "measured": ["Measured at 173 K: a = 8.347 Å, b = 10.142 Å, c = 11.031 Å, α = 78.90°, β = 76.52° and γ = 67.83° (Liu et al., Acta Crystallographica E, 2009; COD 2224339). The relaxed volume is 5.9% smaller. In the measured cell, the relaxed fractional coordinates put every atom but H within 0.18 Å of its measured place, and every H within 0.24 Å. A measured place of H is often rough, above all where it was found with X-rays, which hardly see H and put it too near the atom that it is bonded to."], "notes_on_the_results": {"notes": ["DFT reaches this structure both by itself and after a learned potential has taken the relaxation's first steps. No distortion of lower symmetry was looked for, except any that an order of spins or orbitals brings, so the crystal may be unstable against one.", "Its volume ends 6% smaller than in the measured structure from which it began. The calculation leaves out thermal and zero-point expansion.", "The strongest bonds, judged by their lengths, form separate C₁₃H₁₄N₃Cl₂ and PF₆ groups, and the shortest contact between those is H–F at 2.17 Å. Between atoms other than H it is Cl–F at 2.97 Å.", "No moments survive from a start with parallel spins.", "The band gap is indirect, from a point near k = (0.13, 0.47, 0.25) to the zone-boundary point k = (0, 0.5, 0). At their nearest, the two edges' k-points lie 0.18 Å⁻¹ apart. The least direct gap lies at the zone-boundary point k = (0, 0.5, 0). Here k is in the reciprocal axes of the conventional cell."]}, "run_times": {"relaxation_and_ground_state": ["The learned potential PET-MAD, first guess at the structure, which DFT may not use (78 atoms): 55 s on 4 vCPUs (Intel Xeon).", "r²SCAN+rVV10 single point, 2 runs (78 atoms, 12 k-points, spin-polarised): 19 to 20 s each on 16 vCPUs (Intel Xeon).", "r²SCAN+rVV10 relaxation, 4 runs (78 atoms): from 13 s (12 k-points, 2 steps) to 55 s (12 k-points, 14 steps) on 16 vCPUs (Intel Xeon), summing to 2.8 min.", "r²SCAN+rVV10 single point with band energies, 2 runs (78 atoms, 12 k-points): 30 s (bands at 23 k-points) and 52 s (bands at 69 k-points) on 16 vCPUs (Intel Xeon).", "Together these used 81 vCPU-minutes."]}}